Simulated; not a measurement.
{"series": "The resistivity of Hf in place of an atom in conductors for wiring (those whose own defects typically add over 60 µΩ·cm per at.%)", "what_changes": "the conductor, and the site in a compound", "about": "These values are gathered from the members' own records, and the series may have further members that aren't given here. A pair of members is compared in the methods that have both. The methods disagree on it if two put it in opposite orders, each by more than any stated margin, and it's otherwise too close to tell if one is within that margin. Signs are counted likewise. A percentage is null where the mean size is within the margin. Agreement between methods doesn't show that they're right.", "quantities": [{"quantity": "the added resistivity in the dilute limit, in µΩ·cm per at.%, as a mean over directions", "methods_and_checks": ["The cold residual resistivity of a lone relaxed defect, by plane-wave PAW DFT, with no spin–orbit coupling. This method passed its lab check on elemental metals. The main method differed from the measured residual resistivities of 67 solutes and vacancies, in 12 elemental metals, by 30% on average, where our limit for passing is 35%. The 6 vacancies were off by a factor of 1.6 on average (5 too high), and the 12 solutes in cobalt by a factor of 1.6 on average (11 too low). The worst was a magnetic solute, too low by a factor of 4.9 in r²SCAN, but within a quarter in three other functionals. The main method differed from 6 less certain values, among them Ru's only two, by a factor of 2.3 on average. We found no measurement for Rh, Ir or a compound."], "members": [{"member": "CoSi: Hf on the Co site", "note": "Its final runs have a smearing of 0.03 eV, in place of our usual 0.1, unless this note says otherwise. Defects add very much in this crystal, as they do in semimetals. The value is only the slope at vanishing concentration, with the pure, cold crystal's Fermi level. A whole at.% would shift and blur the bands, and may add far less, as it may at room temperature. The small cell's value is 20% higher, so the large one's may not have converged. Its r²SCAN energy of formation is about 0.4 eV lower than in the small cell, and so may not have converged. In r²SCAN, PBEsol, RPBE and LAK the program warns that the defect's disturbance fills the supercell.", "r²SCAN": 3560.0, "PBEsol": 2810.0, "RPBE": 2760.0, "LAK": 4500.0}, {"member": "CoSi: Hf on the Si site", "note": "Its final runs have a smearing of 0.03 eV, in place of our usual 0.1, unless this note says otherwise. Defects add very much in this crystal, as they do in semimetals. The value is only the slope at vanishing concentration, with the pure, cold crystal's Fermi level. A whole at.% would shift and blur the bands, and may add far less, as it may at room temperature.", "r²SCAN": 144.0, "PBEsol": 115.0, "RPBE": 116.0, "LAK": 178.0}, {"member": "MoSi2: Hf on the Mo site", "note": "Defects add very much in this crystal, as they do in semimetals. The value is only the slope at vanishing concentration, with the pure, cold crystal's Fermi level. A whole at.% would shift and blur the bands, and may add far less, as it may at room temperature. The small cell's value is 37% higher, so the large one's may not have converged. In r²SCAN, PBEsol, RPBE and LAK the program warns that the defect's disturbance fills the supercell.", "r²SCAN": 100.0, "PBEsol": 86.7, "RPBE": 93.4, "LAK": 118.0}, {"member": "MoSi2: Hf on the Si site", "note": "Defects add very much in this crystal, as they do in semimetals. The value is only the slope at vanishing concentration, with the pure, cold crystal's Fermi level. A whole at.% would shift and blur the bands, and may add far less, as it may at room temperature.", "r²SCAN": 17.3, "PBEsol": 18.3, "RPBE": 17.1, "LAK": 15.8}], "agreement": {"margin": 0.1, "all methods": {"on_each_member's_sign": {"agree": 4, "disagree": 0}, "on_each_pair's_order": {"agree": 6, "disagree": 0}}, "PBEsol against r²SCAN": {"on_each_member's_sign": {"agree": 4, "disagree": 0}, "on_each_pair's_order": {"agree": 6, "disagree": 0}, "mean_difference": -198.0, "mean_absolute_difference_as_percent_of_the_mean_size": 20.8, "mean_absolute_difference_in_changes_between_members_as_percent_of_their_mean_size": 21.3}, "RPBE against r²SCAN": {"on_each_member's_sign": {"agree": 4, "disagree": 0}, "on_each_pair's_order": {"agree": 6, "disagree": 0}, "mean_difference": -209.0, "mean_absolute_difference_as_percent_of_the_mean_size": 21.8, "mean_absolute_difference_in_changes_between_members_as_percent_of_their_mean_size": 22.7}, "LAK against r²SCAN": {"on_each_member's_sign": {"agree": 4, "disagree": 0}, "on_each_pair's_order": {"agree": 6, "disagree": 0}, "mean_difference": 248.0, "mean_absolute_difference_as_percent_of_the_mean_size": 26.0, "mean_absolute_difference_in_changes_between_members_as_percent_of_their_mean_size": 26.6}}}]}